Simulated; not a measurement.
{"formula": "Sr2FeIrO6", "space_group": "C2/m", "property": "band gap", "method": {"name": "HSE06, without phonons or spin–orbit coupling", "program": "dft", "known_error": "In our tests HSE06 and r²SCAN disagreed on which magnets are half-metals, as on Co₂MnSi and Co₂FeSi, and we have no test of one spin's gap against measurement."}, "notes": ["HSE06 exaggerates a metal's splitting of the spins, and can make a half-metal of one that really has no such gap, or no moments.", "The calculation keeps the crystal's symmetry, so it could miss a gap that needs orbitals or charges to order, or atoms to pair.", "Spin–orbit coupling, which is left out, can open a gap in a partly filled 4d or 5d shell.", "An atomic sphere holds only a third to three quarters of a 4d or 5d ion's spin.", "The remaining notes are on the crystal's structure and ground state.", "The magnetic orders were compared without spin–orbit coupling, which is strong on Ir, and can change which is lowest.", "r²SCAN+U can choose the wrong magnetic order, or give one to a crystal that really has none."], "caution": "The crystal's structure or ground state is in some doubt; see the notes after the results.", "structure": {"cell": {"a": 9.629, "b": 5.552, "c": 5.596, "beta": 125.49}, "sites": [["Sr", "4i", 0.2499, 0, 0.7483], ["Fe", "2a", 0, 0, 0], ["Ir", "2d", 0, 0.5, 0.5], ["O", "4i", 0.2526, 0, 0.2074], ["O", "8j", 0.0235, 0.2525, 0.2766]], "relaxed_in": "r²SCAN+U (U = 2.5 eV on Fe)", "starting_structure": "a calculated one from the Materials Project"}, "values": {"band_gap_eV": 0.0, "gap_of_one_spin_eV": 4.02, "sizes_of_the_largest_moments_within_atomic_spheres_μB": {"Fe": 4.0, "Ir": 0.98, "O": 0.22}}, "ground_state": {"method": "r²SCAN+U", "program": "dft", "energy_above_hull_meV_per_atom": 0, "band_gap_eV": 0.0, "band_gap_with_spin_orbit_eV": 0.0, "magnetic_order": "ferromagnetic"}, "notes_on_the_results": {"notes": ["It is a half-metal in HSE06: the majority spin has a gap of 4.02 eV, with the Fermi level about 0.7 eV above the gap's lower edge.", "In r²SCAN+U it is a half-metal too.", "The remaining notes are on the crystal's structure and ground state.", "The crystal's relaxation began in space group P-1 with 10 atoms in the primitive cell, and ended within 0.03 Å of the higher symmetry of space group C2/m.", "The crystal comes out as a metal with its U, which suits insulators: a U favours moments, and an order of charges or orbitals that would open a gap can be missed."]}, "run_times": {"this_property": ["HSE06 single point with band energies, 2 runs (10 atoms, 5×5×5 k-mesh, bands at 13 k-points, spin-polarised): 13 to 16 min each on 16 vCPUs (AMD EPYC).", "PBEsol+U single point, 4 runs (10 atoms, 3×3×3 k-mesh, spin-polarised): 7 to 22 s each on 4 vCPUs (AMD EPYC), summing to 46 s.", "PBEsol+U search for the lowest filling of the orbitals (10 atoms, 3×3×3 k-mesh, spin-polarised, light settings): 36 s on 4 vCPUs (AMD EPYC).", "Together these used 7.8 vCPU-hours."]}}